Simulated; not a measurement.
{"material": "amorphous Mg₂Ta₂O₇ on GaN", "family": "amorphous insulators on GaN and silicon carbide", "design": {"channel": "GaN", "host": "Mg", "guest": "Ta", "share": 0.5, "nitrogen": 0}, "what": "one cell of amorphous Mg₂Ta₂O₇", "formula": "Mg20Ta20O70", "method": "Quenched from the melt with the learned potential PET-MAD, which also gave the vibrations, and relaxed with its cell in r²SCAN (our DFT code). The gap with vibrations is from one snapshot, so its difference from the gap at rest is noisy. A gap is at Γ. It passes over one filled level for every 20 anions, and up to as many empty ones that are spread over fewer than ten atoms. The optical permittivity is from r²SCAN in VASP.", "check_against_measurements": {"summary": "Barriers for holes were compared with 18 photoemission values from three groups, mostly of simple oxides on GaN. A change of insulator within one group's values was 0.63 eV off, against 1.03 eV for predicting no change, but among the metal oxides alone it was hardly better than predicting no change. Barriers for electrons failed the same check (1.6 eV off, no better than no change), and oxynitrides, the interface's own dipole and the other properties are unchecked.", "properties": {"barrier for holes": {"bar": "missed, with an error in a change of 0.63 eV, where 0.5 was allowed and predicting no change gives 1.03", "least_change_taken_as_resolved": "0.65 eV"}}, "failed": {"barrier for electrons": "an error in a change of 1.63 eV, against a bar of 0.50 and 1.60 for predicting no change"}}, "known_limit": "Against 12 measured cases on GaN and SiC, ten of this method's conduction edges were within about 0.8 eV, as often high as low. MgO's was about 3 eV too low, and that of an oxide of Al and Ti 1.5 eV too high. So a change in the barrier for electrons between insulators was no better than predicting none.", "caveats": ["By our own rule, a cell is partly crystallised if its cations' strongest Bragg peak is over half a perfect crystal's. Glassy ones have 0.15 to 0.4 of it, and some lie between.", "The hybrid's gaps of these glasses can miss those of real films by about 2 eV either way. Silica's is 9.9 eV against a measured 8.9 (Afanas'ev and Stesmans, 2000), and MgO's barriers on GaN are 2.3 eV for holes and 0.1 for electrons, against a measured 1.2 and 2.8 (Supardan and colleagues, 2019)."], "quench_ps": 14.4, "partly_crystallised": false, "density_g_cm3": 6.052, "optical_permittivity_zz": 3.445, "gap_ev": {"r2scan": 4.229, "hse06": 5.327, "dielectric_dependent_pbe0": 6.48, "dielectric_dependent_pbe0_with_vibrations": 6.342}, "cations": {"Mg": {"anions_around": 4.9, "median_bond_angstrom": 2.045}, "Ta": {"anions_around": 5.7, "median_bond_angstrom": 1.983}}, "largest_force_left_ev_angstrom": 0.032, "structure_from_learned_potential": {"lattice_angstrom": [[11.303, 0.0, 0.0], [0.0, 11.303, 0.0], [0.0, 0.0, 11.303]], "sites_fractional": [["O", 0.8661, 0.5116, 0.0564], ["Ta", 0.2856, 0.5594, 0.6607], ["O", 0.3753, 0.8867, 0.2307], ["O", 0.9095, 0.1898, 0.6809], ["O", 0.3316, 0.502, 0.0512], ["Ta", 0.7444, 0.4977, 0.1877], ["Ta", 0.3321, 0.1899, 0.019], ["Ta", 0.0405, 0.8877, 0.3076], ["Ta", 0.6773, 0.0343, 0.7553], ["O", 0.208, 0.0939, 0.0711], ["Mg", 0.9424, 0.3412, 0.1011], ["O", 0.218, 0.8792, 0.9399], ["O", 0.9864, 0.9488, 0.0044], ["O", 0.3467, 0.3361, 0.7414], ["O", 0.3803, 0.8707, 0.753], ["O", 0.1487, 0.4842, 0.5626], ["Mg", 0.8059, 0.5847, 0.9033], ["O", 0.0786, 0.8675, 0.7719], ["O", 0.2536, 0.1918, 0.3787], ["O", 0.4025, 0.977, 0.4761], ["Mg", 0.9685, 0.0247, 0.7157], ["Mg", 0.2436, 0.3478, 0.4917], ["Mg", 0.8427, 0.1841, 0.5248], ["O", 0.1256, 0.5995, 0.2738], ["O", 0.7295, 0.6706, 0.1456], ["O", 0.1878, 0.5411, 0.7928], ["O", 0.6684, 0.6569, 0.8208], ["Mg", 0.5114, 0.7632, 0.8217], ["O", 0.8863, 0.5208, 0.519], ["O", 0.7826, 0.7562, 0.586], ["Ta", 0.4772, 0.2932, 0.6428], ["Mg", 0.4079, 0.2202, 0.3159], ["O", 0.401, 0.4893, 0.2744], ["O", 0.1101, 0.0931, 0.8001], ["O", 0.4266, 0.6234, 0.7309], ["Ta", 0.6592, 0.1994, 0.2571], ["O", 0.087, 0.4525, 0.0966], ["Mg", 0.4799, 0.5598, 0.4206], ["O", 0.1369, 0.3752, 0.3419], ["O", 0.7552, 0.0382, 0.5835], ["Mg", 0.1931, 0.4739, 0.9524], ["O", 0.2423, 0.7112, 0.5986], ["O", 0.4675, 0.2513, 0.4829], ["O", 0.0964, 0.0325, 0.3734], ["Ta", 0.0847, 0.802, 0.5995], ["Mg", 0.0369, 0.5053, 0.4163], ["Mg", 0.2784, 0.9341, 0.1002], ["Mg", 0.6306, 0.2076, 0.9694], ["O", 0.7638, 0.75, 0.3709], ["O", 0.606, 0.044, 0.909], ["O", 0.1405, 0.88, 0.1877], ["Ta", 0.7736, 0.8161, 0.1971], ["O", 0.942, 0.7668, 0.1986], ["Mg", 0.5866, 0.5529, 0.714], ["Ta", 0.4536, 0.4225, 0.1249], ["O", 0.6164, 0.5833, 0.5481], ["O", 0.5127, 0.829, 0.9832], ["O", 0.9476, 0.2445, 0.9562], ["O", 0.5528, 0.1405, 0.6707], ["O", 0.4524, 0.7438, 0.4293], ["O", 0.598, 0.3862, 0.6865], ["O", 0.9554, 0.9195, 0.5687], ["O", 0.7778, 0.3288, 0.1887], ["Ta", 0.4796, 0.888, 0.351], ["Mg", 0.7714, 0.7903, 0.7674], ["O", 0.5458, 0.3156, 0.2457], ["O", 0.8692, 0.4562, 0.7942], ["O", 0.4341, 0.0528, 0.0666], ["O", 0.6088, 0.8811, 0.2235], ["O", 0.3242, 0.1059, 0.8456], ["Ta", 0.0142, 0.5979, 0.1568], ["O", 0.606, 0.4866, 0.0882], ["Mg", 0.0199, 0.5028, 0.689], ["Ta", 0.0342, 0.8153, 0.9327], ["O", 0.6312, 0.9252, 0.4493], ["O", 0.9753, 0.2356, 0.4377], ["Ta", 0.7575, 0.6113, 0.4738], ["O", 0.825, 0.9695, 0.7946], ["O", 0.9025, 0.5324, 0.2759], ["O", 0.6171, 0.8859, 0.7311], ["O", 0.015, 0.2006, 0.1802], ["Ta", 0.2486, 0.9588, 0.7965], ["O", 0.3282, 0.288, 0.1629], ["O", 0.2242, 0.2031, 0.6053], ["Mg", 0.3708, 0.8327, 0.5806], ["O", 0.2265, 0.2969, 0.9346], ["Ta", 0.5771, 0.9531, 0.0572], ["O", 0.0092, 0.6757, 0.6561], ["O", 0.6775, 0.1171, 0.1135], ["O", 0.2089, 0.9409, 0.6178], ["O", 0.0654, 0.3384, 0.7589], ["O", 0.3815, 0.4613, 0.548], ["Ta", 0.7898, 0.8951, 0.4882], ["Mg", 0.2476, 0.0632, 0.4953], ["Ta", 0.0878, 0.2096, 0.3281], ["Mg", 0.2285, 0.4626, 0.2194], ["O", 0.7482, 0.8985, 0.057], ["Mg", 0.0405, 0.1107, 0.0275], ["O", 0.8648, 0.9377, 0.33], ["O", 0.0821, 0.7809, 0.427], ["O", 0.7205, 0.1907, 0.4095], ["O", 0.6752, 0.5296, 0.3398], ["O", 0.4829, 0.2903, 0.0012], ["Ta", 0.196, 0.2389, 0.7662], ["Mg", 0.574, 0.0944, 0.4906], ["O", 0.0852, 0.6805, 0.0226], ["O", 0.8976, 0.7359, 0.8819], ["Ta", 0.8845, 0.2903, 0.8104], ["O", 0.7323, 0.2245, 0.8333], ["O", 0.5323, 0.0919, 0.3089]]}, "structure_after_r2scan": {"lattice_angstrom": [[11.252, 0.062, -0.181], [0.062, 11.08, -0.03], [-0.181, -0.03, 11.502]], "sites_fractional": [["O", 0.8635, 0.5116, 0.0569], ["Ta", 0.2849, 0.5468, 0.674], ["O", 0.3621, 0.8821, 0.2354], ["O", 0.9036, 0.1866, 0.6841], ["O", 0.3293, 0.5094, 0.0555], ["Ta", 0.7467, 0.4943, 0.1887], ["Ta", 0.3311, 0.19, 0.0226], ["Ta", 0.0356, 0.8954, 0.3103], ["Ta", 0.6713, 0.0341, 0.7535], ["O", 0.2018, 0.0998, 0.0658], ["Mg", 0.9447, 0.3404, 0.1011], ["O", 0.2196, 0.8801, 0.9367], ["O", 0.9823, 0.9451, 0.9832], ["O", 0.3349, 0.3751, 0.7431], ["O", 0.3815, 0.871, 0.7532], ["O", 0.1467, 0.4817, 0.567], ["Mg", 0.8063, 0.5818, 0.9031], ["O", 0.0843, 0.8643, 0.7639], ["O", 0.2561, 0.1979, 0.3871], ["O", 0.4058, 0.9754, 0.4756], ["Mg", 0.968, 0.0194, 0.7146], ["Mg", 0.2406, 0.354, 0.4895], ["Mg", 0.8477, 0.1847, 0.525], ["O", 0.1302, 0.605, 0.2708], ["O", 0.7299, 0.67, 0.1531], ["O", 0.178, 0.5542, 0.7966], ["O", 0.6691, 0.6539, 0.8185], ["Mg", 0.5136, 0.7596, 0.8208], ["O", 0.8863, 0.5134, 0.5197], ["O", 0.776, 0.756, 0.5869], ["Ta", 0.4592, 0.2905, 0.6367], ["Mg", 0.41, 0.2302, 0.3205], ["O", 0.3995, 0.4881, 0.2781], ["O", 0.12, 0.0959, 0.7702], ["O", 0.4279, 0.6227, 0.7288], ["Ta", 0.6578, 0.1944, 0.2552], ["O", 0.0881, 0.4514, 0.0973], ["Mg", 0.4719, 0.5542, 0.4277], ["O", 0.136, 0.3798, 0.3412], ["O", 0.7449, 0.0415, 0.5821], ["Mg", 0.1877, 0.4883, 0.9566], ["O", 0.2444, 0.7057, 0.5993], ["O", 0.4851, 0.2552, 0.4803], ["O", 0.0986, 0.0364, 0.3861], ["Ta", 0.0936, 0.7999, 0.5918], ["Mg", 0.034, 0.5068, 0.416], ["Mg", 0.2703, 0.9343, 0.1011], ["Mg", 0.6305, 0.21, 0.9689], ["O", 0.7743, 0.7471, 0.3756], ["O", 0.603, 0.0424, 0.9066], ["O", 0.1203, 0.912, 0.1832], ["Ta", 0.7709, 0.819, 0.2031], ["O", 0.942, 0.7673, 0.2027], ["Mg", 0.5871, 0.5465, 0.7124], ["Ta", 0.4531, 0.4275, 0.1288], ["O", 0.6165, 0.5698, 0.5479], ["O", 0.5158, 0.8214, 0.9799], ["O", 0.9561, 0.2398, 0.9581], ["O", 0.5425, 0.1354, 0.6704], ["O", 0.4546, 0.74, 0.4299], ["O", 0.5789, 0.3763, 0.7015], ["O", 0.9542, 0.9231, 0.5625], ["O", 0.7772, 0.3231, 0.1807], ["Ta", 0.4756, 0.8858, 0.3497], ["Mg", 0.7702, 0.7869, 0.7631], ["O", 0.5492, 0.3199, 0.2482], ["O", 0.8686, 0.4539, 0.7948], ["O", 0.4284, 0.046, 0.066], ["O", 0.6019, 0.8794, 0.2189], ["O", 0.3254, 0.1118, 0.8504], ["Ta", 0.0143, 0.6009, 0.1579], ["O", 0.6029, 0.491, 0.0914], ["Mg", 0.0142, 0.5045, 0.6848], ["Ta", 0.0392, 0.8093, 0.921], ["O", 0.6327, 0.9238, 0.4392], ["O", 0.9861, 0.2443, 0.4528], ["Ta", 0.7553, 0.6063, 0.4768], ["O", 0.8226, 0.9653, 0.7868], ["O", 0.9108, 0.5231, 0.2723], ["O", 0.6123, 0.8831, 0.7282], ["O", 0.0068, 0.1961, 0.1918], ["Ta", 0.2501, 0.9598, 0.7949], ["O", 0.327, 0.2892, 0.1648], ["O", 0.276, 0.2103, 0.6163], ["Mg", 0.3749, 0.8286, 0.5817], ["O", 0.2298, 0.305, 0.9314], ["Ta", 0.5774, 0.9508, 0.0516], ["O", 0.007, 0.6778, 0.641], ["O", 0.6716, 0.1142, 0.1115], ["O", 0.2144, 0.9412, 0.6153], ["O", 0.0658, 0.3353, 0.7531], ["O", 0.3793, 0.4547, 0.5458], ["Ta", 0.7907, 0.894, 0.4897], ["Mg", 0.2571, 0.0667, 0.5026], ["Ta", 0.086, 0.2116, 0.3365], ["Mg", 0.2282, 0.4615, 0.2188], ["O", 0.7496, 0.8961, 0.061], ["Mg", 0.0303, 0.099, 0.0477], ["O", 0.8625, 0.9422, 0.3287], ["O", 0.0889, 0.783, 0.4221], ["O", 0.7351, 0.1839, 0.399], ["O", 0.685, 0.5255, 0.3394], ["O", 0.4811, 0.2908, 0.0083], ["Ta", 0.2059, 0.2478, 0.7706], ["Mg", 0.58, 0.0946, 0.4896], ["O", 0.0876, 0.6806, 0.0241], ["O", 0.9037, 0.7263, 0.8686], ["Ta", 0.8871, 0.2861, 0.8138], ["O", 0.7346, 0.2229, 0.8386], ["O", 0.5291, 0.0932, 0.3075]]}, "run_times": ["r²SCAN and HSE06 on the channel's crystal in our DFT code (4 atoms): 11 s on 16 vCPUs (Intel Xeon).", "melt, quench and vibrations of the glass with PET-MAD, 6 runs (110 atoms): 1,496 to 3,610 s each on 4 vCPUs (AMD EPYC).", "r²SCAN relaxation of the glass in our DFT code, 6 runs (110 atoms): 138 to 618 s each on 16 vCPUs (AMD EPYC, Intel Xeon).", "levels of the glass in our DFT code, once with HSE06 and twice with dielectric-dependent PBE0, 6 runs (110 atoms): 251 to 332 s each on 16 vCPUs (AMD EPYC).", "melt and quench of the insulator on the channel with PET-MAD, 10 runs (287 atoms): 865 to 2,261 s each on 16 vCPUs (AMD EPYC, Intel Xeon).", "r²SCAN relaxation of the stack in our DFT code, 10 runs (377 atoms): 308 to 998 s each on 16 vCPUs (AMD EPYC, Intel Xeon)."]}